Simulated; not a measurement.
{"material": "amorphous SiO₂/largely crystalline HfO₂ with an oxide layer of 50% Dy and 50% Po", "family": "dipole layers between amorphous silica and largely crystalline hafnia", "design": {"dopant": "Dy", "codopant": "Po", "share": 50}, "added_cations_1e14_per_cm2": {"Dy": 3.63, "Po": 3.63}, "method": "Learned potentials made this structure. NEP89 quenched the two films, and PET-MAD relaxed them, and then, with every mass set to 25 u, melted the middle of the stack at 5000 K, held it at 3200 K for 4.5 ps, cooled it to 1400 K in 9 ps and then to 100 K, and relaxed it. r²SCAN in our DFT code at 500 eV (PAW, Γ point, dipole correction) then relaxed it for up to 12 steps, towards 0.12 eV/Å. Atoms tagged 0 stayed where the potentials put them, and those tagged 2 moved as one body. The undoped stacks' and crystalline oxides' values were calculated beforehand in our DFT code, with the same PAW files. A threshold shift is the vacuum step of a blank, which is the same stack with a layer of HfO₂, less this stack's. The learned potential is poor for open 4f shells, so it melted Y in place of Dy, and only the DFT relaxation tells the two apart. There Dy is trivalent, with its 4f electrons held in the core, so their levels are left out of the gap.", "check_against_measurements": "This method missed its check: for six elements, differences between mean shifts were 0.32 V off, where 0.25 was allowed and predicting no change gives 0.44. That supports a large change's direction, and not its size. The other quantities are unchecked. Measured with Dy alone, in other stacks: about −0.25 V from a 1 nm cap, of which an unknown share reached the interface (Van Elshocht et al., Journal of Vacuum Science and Technology B 27, 209, 2009). No measured shift was compared for Po.", "limits": "There is no silicon channel, gate metal or fixed charge, and the layer was put at the interface by hand. The potentials have no explicit long-range electrostatics. PET-MAD's energies favour large dipoles more than r²SCAN's do, so it probably exaggerates differences between layers. The slab's free faces can set its gap. The melt's height is fixed by an assumed volume for each oxide, which the added thickness mostly repeats.", "note": "This is one small glass. Its step scatters from glass to glass by 0.6 to 1.2 V, depending on the layer, so only the mean of many is a prediction. A state's shares are as our DFT code divides it among the atoms, and another division would give other shares.", "caution": "Some of these results are doubtful; see the notes after them.", "zero_of_the_shifts": "The blank only adds HfO₂ to HfO₂, which should shift nothing, yet its vacuum step lies 0.26 ± 0.05 V from that of the stack with no layer, for an unknown cause. So the zero of these shifts is unsure by about that much, and those from the blank were mostly more negative than the measured ones.", "threshold_shift_of_all_cells_V": {"mean": -0.681, "standard_error": 0.073, "cells": 126, "mean_from_the_stack_with_no_layer": -0.402}, "r2SCAN": {"vacuum_step_hafnia_less_silica_eV": -0.952, "slab_gap_eV": 2.914, "highest_filled_state_shares": {"Si": 0.0, "O": 0.94, "Hf": 0.06, "Po": 0.0, "Dy": 0.0}, "lowest_empty_state_shares": {"Si": 0.02, "O": 0.49, "Hf": 0.02, "Po": 0.46, "Dy": 0.02}, "threshold_shift_V": -0.574, "largest_force_left_eV_per_angstrom": 0.083, "dopants": {"Dy": {"effective_coordination_number": 5.25, "oxygen_bond_angstrom": 2.254, "share_of_its_oxygens_on_Si": 0.0, "share_of_its_oxygens_on_Hf": 0.84}, "Po": {"effective_coordination_number": 3.92, "oxygen_bond_angstrom": 2.102, "share_of_its_oxygens_on_Si": 0.4, "share_of_its_oxygens_on_Hf": 0.53}}, "Si_O_Si_bridges": 45, "oxygens_on_one_Si": 7, "O_O_bonds": 0}, "structure_from_the_learned_potentials": {"cell_angstrom": [10.5, 10.5, 30.0], "elements": "Si Si O O Si O Si O Si Si O O O O O O Si O O Si O O Si O O O O O Si O O O O Si O O Si Si O O Si O Si Si O O Si Si O O O O O O Si O O O O O O O Si O O Si O Si Si O O Si O O O Hf Hf O Hf Hf O Hf Hf O O O O O O Hf O O O O O O O O O Hf Hf O O O Hf Hf O O O Hf O O O O Hf O Hf O O Hf Hf O Hf Hf Hf Hf O O O O O Hf O Hf O O O O O Hf O O O Hf O O O Po O O O Po Po O O O Dy Dy Dy O O Dy O Po O O", "tags": "1010111100011110001000011011000000011001111000111010100111000110000100011122122211121221221112212221211211121222212111221211212111222211212111221111111111111111111111", "positions_angstrom": [[10.216, 3.104, 12.16], [3.743, 7.962, 6.42], [0.475, 6.568, 12.848], [6.683, 7.696, 8.315], [9.58, 6.089, 12.12], [1.259, 7.879, 9.756], [6.622, 9.905, 12.135], [2.647, 5.552, 9.361], [7.82, 4.75, 7.473], [2.595, 2.684, 7.749], [5.491, 1.182, 6.586], [3.514, 2.097, 13.067], [9.407, 1.718, 12.289], [3.391, 9.907, 12.7], [6.181, 9.887, 10.572], [7.615, 5.301, 8.991], [2.109, 6.927, 8.729], [10.08, 1.79, 8.586], [6.425, 6.838, 10.72], [6.416, 6.373, 9.199], [4.412, 10.348, 8.548], [3.906, 3.559, 8.068], [4.159, 0.345, 7.012], [8.158, 10.248, 12.365], [6.306, 8.457, 12.798], [9.396, 4.462, 7.31], [5.708, 0.541, 12.914], [4.271, 1.126, 10.811], [6.806, 7.455, 6.703], [1.114, 6.364, 7.597], [6.284, 1.548, 9.083], [2.072, 2.208, 9.186], [2.573, 7.153, 5.568], [4.028, 4.717, 9.189], [5.128, 5.672, 8.536], [0.272, 3.263, 10.652], [10.089, 8.038, 9.842], [6.64, 1.864, 7.517], [7.368, 5.939, 6.448], [3.512, 7.075, 11.603], [2.198, 2.352, 13.976], [8.241, 4.022, 18.874], [9.786, 0.085, 11.811], [9.496, 8.738, 6.775], [3.752, 9.564, 6.12], [1.523, 3.654, 7.076], [4.162, 0.79, 12.389], [0.626, 1.922, 9.819], [4.406, 4.587, 10.808], [0.493, 5.216, 5.38], [5.534, 5.905, 12.889], [6.892, 3.44, 7.24], [3.082, 4.984, 13.147], [9.544, 8.254, 8.336], [1.056, 6.641, 6.005], [9.634, 6.645, 10.582], [9.631, 9.274, 10.727], [0.601, 0.668, 10.839], [3.296, 7.754, 7.984], [2.926, 1.389, 6.859], [8.011, 1.134, 7.12], [0.036, 9.825, 13.121], [4.122, 5.619, 12.082], [10.473, 7.84, 5.823], [5.292, 7.533, 6.087], [9.605, 1.288, 7.092], [10.063, 10.273, 6.71], [5.292, 0.462, 9.749], [0.107, 3.94, 6.372], [7.954, 8.522, 6.233], [10.096, 2.412, 5.983], [6.645, 6.946, 12.313], [2.925, 7.801, 19.005], [5.342, 2.844, 16.206], [1.824, 3.978, 22.803], [8.544, 0.477, 24.185], [9.405, 7.299, 17.184], [4.543, 7.483, 22.61], [3.297, 0.479, 24.194], [5.958, 2.229, 23.084], [3.168, 5.603, 16.435], [4.428, 7.323, 20.404], [1.44, 9.288, 19.155], [9.795, 3.981, 22.599], [8.174, 3.42, 15.166], [9.794, 0.48, 22.603], [4.593, 2.233, 24.561], [5.74, 2.316, 20.967], [4.543, 0.483, 22.607], [0.711, 5.729, 23.085], [0.558, 0.551, 18.505], [8.01, 5.889, 17.243], [8.406, 2.199, 20.567], [9.792, 7.48, 22.6], [1.824, 7.481, 22.805], [5.906, 0.631, 18.992], [9.842, 2.232, 24.559], [7.402, 9.23, 24.609], [7.401, 5.725, 24.614], [3.613, 3.543, 16.818], [5.958, 9.229, 23.087], [5.754, 5.771, 20.925], [8.169, 7.698, 19.187], [2.151, 2.23, 24.62], [9.662, 7.312, 20.552], [1.167, 0.49, 16.475], [0.461, 5.737, 20.806], [2.152, 9.23, 24.619], [0.486, 8.963, 20.895], [3.296, 7.48, 24.196], [7.073, 0.479, 22.793], [4.543, 3.987, 22.609], [1.823, 0.48, 22.806], [5.54, 7.148, 18.705], [0.711, 2.229, 23.088], [3.02, 3.904, 18.728], [7.0, 2.367, 19.261], [3.204, 5.702, 20.551], [9.843, 9.226, 24.559], [8.547, 7.476, 24.186], [9.6, 3.768, 20.503], [7.4, 2.227, 24.608], [4.572, 0.597, 20.519], [7.092, 5.766, 19.182], [0.71, 9.229, 23.088], [1.724, 2.118, 19.333], [7.074, 3.979, 22.794], [3.299, 2.299, 20.62], [0.613, 2.411, 20.979], [2.502, 3.469, 15.143], [7.07, 7.477, 22.801], [3.296, 3.979, 24.196], [9.842, 5.727, 24.556], [8.546, 3.977, 24.184], [0.218, 7.55, 18.739], [2.852, 0.084, 19.659], [4.593, 5.73, 24.571], [9.408, 4.493, 12.396], [2.15, 5.73, 24.616], [4.338, 4.04, 20.469], [5.325, 9.176, 20.835], [0.342, 3.663, 18.77], [4.595, 9.232, 24.565], [5.956, 5.727, 23.092], [10.223, 7.892, 15.385], [8.19, 6.7, 12.766], [0.95, 3.075, 13.236], [1.781, 5.642, 14.632], [8.446, 5.643, 20.701], [5.185, 9.159, 16.64], [5.722, 4.043, 18.949], [7.025, 1.89, 15.548], [2.08, 8.341, 12.463], [7.816, 1.869, 17.4], [0.227, 5.665, 16.844], [2.41, 1.941, 17.272], [3.603, 7.931, 16.717], [1.632, 5.676, 18.88], [9.276, 4.037, 17.005], [1.855, 9.248, 17.016], [9.804, 0.464, 15.7], [6.582, 9.139, 18.162], [1.884, 0.976, 14.704], [9.049, 9.368, 14.683], [2.628, 7.589, 14.376], [8.242, 8.911, 16.732]]}, "structure_after_r2SCAN": {"cell_angstrom": [10.5, 10.5, 30.0], "elements": "Si Si O O Si O Si O Si Si O O O O O O Si O O Si O O Si O O O O O Si O O O O Si O O Si Si O O Si O Si Si O O Si Si O O O O O O Si O O O O O O O Si O O Si O Si Si O O Si O O O Hf Hf O Hf Hf O Hf Hf O O O O O O Hf O O O O O O O O O Hf Hf O O O Hf Hf O O O Hf O O O O Hf O Hf O O Hf Hf O Hf Hf Hf Hf O O O O O Hf O Hf O O O O O Hf O O O Hf O O O Po O O O Po Po O O O Dy Dy Dy O O Dy O Po O O", "tags": "1010111100011110001000011011000000011001111000111010100111000110000100011122122211121221221112212221211211121222212111221211212111222211212111221111111111111111111111", "positions_angstrom": [[10.15, 3.091, 12.114], [3.743, 7.962, 6.42], [0.427, 6.506, 12.824], [6.683, 7.696, 8.315], [9.539, 6.068, 12.091], [1.248, 7.861, 9.773], [6.572, 9.877, 12.13], [2.65, 5.557, 9.362], [7.82, 4.75, 7.473], [2.595, 2.684, 7.749], [5.491, 1.182, 6.586], [3.436, 2.055, 13.043], [9.364, 1.69, 12.243], [3.328, 9.864, 12.587], [6.138, 9.87, 10.568], [7.615, 5.301, 8.991], [2.109, 6.927, 8.729], [10.08, 1.79, 8.586], [6.41, 6.837, 10.718], [6.416, 6.373, 9.199], [4.412, 10.348, 8.548], [3.906, 3.559, 8.068], [4.159, 0.345, 7.012], [8.109, 10.221, 12.35], [6.264, 8.427, 12.802], [9.396, 4.462, 7.31], [5.643, 0.495, 12.917], [4.268, 1.147, 10.801], [6.806, 7.455, 6.703], [1.114, 6.364, 7.597], [6.284, 1.548, 9.083], [2.072, 2.208, 9.186], [2.573, 7.153, 5.568], [4.028, 4.717, 9.189], [5.128, 5.672, 8.536], [0.252, 3.246, 10.627], [10.078, 8.034, 9.836], [6.64, 1.864, 7.517], [7.368, 5.939, 6.448], [3.485, 7.024, 11.646], [2.103, 2.299, 13.926], [8.12, 3.885, 18.753], [9.763, 0.064, 11.794], [9.496, 8.738, 6.775], [3.752, 9.564, 6.12], [1.523, 3.654, 7.076], [4.106, 0.757, 12.362], [0.629, 1.903, 9.814], [4.389, 4.559, 10.804], [0.493, 5.216, 5.38], [5.529, 5.854, 12.877], [6.892, 3.44, 7.24], [3.084, 4.933, 13.19], [9.544, 8.254, 8.336], [1.056, 6.641, 6.005], [9.589, 6.653, 10.564], [9.6, 9.283, 10.69], [0.6, 0.656, 10.841], [3.296, 7.754, 7.984], [2.926, 1.389, 6.859], [8.011, 1.134, 7.12], [-0.014, 9.754, 13.079], [4.096, 5.559, 12.102], [10.473, 7.84, 5.823], [5.292, 7.533, 6.087], [9.605, 1.288, 7.092], [10.063, 10.273, 6.71], [5.282, 0.471, 9.747], [0.107, 3.94, 6.372], [7.954, 8.522, 6.233], [10.096, 2.412, 5.983], [6.614, 6.918, 12.31], [2.821, 7.65, 18.91], [5.249, 2.749, 15.996], [1.728, 3.812, 22.674], [8.448, 0.311, 24.056], [9.312, 7.151, 17.041], [4.446, 7.317, 22.48], [3.201, 0.314, 24.065], [5.862, 2.063, 22.955], [3.047, 5.48, 16.43], [4.34, 7.167, 20.286], [1.339, 9.136, 19.037], [9.698, 3.816, 22.47], [8.074, 3.287, 15.024], [9.697, 0.314, 22.474], [4.497, 2.067, 24.432], [5.65, 2.172, 20.831], [4.447, 0.317, 22.478], [0.614, 5.564, 22.956], [0.485, 0.409, 18.368], [7.932, 5.736, 17.101], [8.323, 2.031, 20.411], [9.696, 7.315, 22.471], [1.727, 7.315, 22.676], [5.797, 0.494, 18.86], [9.745, 2.066, 24.43], [7.305, 9.064, 24.48], [7.304, 5.559, 24.485], [3.565, 3.405, 16.772], [5.862, 9.064, 22.958], [5.663, 5.61, 20.776], [8.07, 7.525, 19.061], [2.054, 2.064, 24.491], [9.572, 7.142, 20.431], [1.141, 0.345, 16.385], [0.367, 5.58, 20.667], [2.055, 9.064, 24.49], [0.382, 8.793, 20.759], [3.199, 7.314, 24.067], [6.976, 0.313, 22.664], [4.447, 3.821, 22.48], [1.727, 0.314, 22.677], [5.424, 7.007, 18.552], [0.614, 2.063, 22.959], [2.898, 3.744, 18.648], [6.894, 2.221, 19.134], [3.114, 5.549, 20.423], [9.746, 9.06, 24.43], [8.451, 7.31, 24.057], [9.499, 3.608, 20.37], [7.304, 2.061, 24.479], [4.48, 0.437, 20.399], [6.999, 5.625, 19.054], [0.613, 9.063, 22.959], [1.632, 1.973, 19.223], [6.977, 3.814, 22.665], [3.211, 2.13, 20.502], [0.522, 2.268, 20.842], [2.372, 3.38, 15.136], [6.974, 7.311, 22.672], [3.199, 3.813, 24.066], [9.746, 5.561, 24.427], [8.45, 3.811, 24.055], [0.123, 7.381, 18.592], [2.747, -0.096, 19.582], [4.496, 5.564, 24.442], [9.325, 4.471, 12.312], [2.054, 5.564, 24.486], [4.24, 3.876, 20.35], [5.252, 9.012, 20.684], [0.238, 3.514, 18.622], [4.498, 9.066, 24.436], [5.86, 5.561, 22.963], [10.18, 7.8, 15.28], [8.163, 6.692, 12.764], [0.871, 3.084, 13.21], [1.713, 5.532, 14.658], [8.345, 5.485, 20.58], [5.13, 9.072, 16.556], [5.578, 3.878, 18.769], [6.919, 1.777, 15.421], [2.064, 8.247, 12.524], [7.7, 1.754, 17.257], [0.137, 5.507, 16.621], [2.422, 1.76, 17.176], [3.585, 7.788, 16.686], [1.559, 5.533, 18.774], [9.157, 3.882, 16.876], [1.809, 9.1, 16.9], [9.751, 0.33, 15.653], [6.511, 9.011, 18.092], [1.762, 0.9, 14.589], [9.005, 9.277, 14.619], [2.574, 7.502, 14.428], [8.152, 8.766, 16.622]]}, "notes_on_the_results": {"known_limit": "Where our DFT code holds a lanthanide's 4f shell in the core, it uses pslibrary's PAW files with an added f projector. That projector was set by agreement with VASP, so a repeat in VASP isn't wholly independent. "}, "run_times": ["melt and quench of 2 cells with the learned potential PET-MAD, 64 runs (166 atoms): 2,064 to 7,037 s each on 4 vCPUs (AMD EPYC, Intel Xeon).", "r²SCAN relaxation in our DFT code, 128 runs (166 atoms): 518 to 2,985 s each on 16 vCPUs (AMD EPYC, Intel Xeon).", "HSE06 single point in our DFT code, 4 runs (166 atoms): 875 to 1,582 s each on 16 vCPUs (AMD EPYC, Intel Xeon)."]}